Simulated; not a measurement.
{"formula": "FrBi(SeO4)2", "space_group": "R-3", "property": "spin–orbit splittings at the band edges", "method": {"name": "r²SCAN with spin–orbit coupling", "program": "dft", "known_error": "In our tests on 11 semiconductors with no atom heavier than tellurium, r²SCAN's split-off energies were typically 5% under the measured ones (in Carrier and Wei, arXiv:cond-mat/0403409), while its gaps are usually too narrow, and its spin splittings have had only one test against measurement (Sakano et al., arXiv:1205.3005)."}, "notes": ["The bands, and so the gap, were made self-consistent with spin–orbit coupling, with no atom moved.", "The crystal has an inversion, which with time reversal keeps every level twofold, so no band's spins are split.", "Coordinates of k are in the reciprocal axes of the conventional cell.", "The remaining notes are on the crystal's structure and ground state.", "Nearly all the compounds of Fr from which the hull is built are copies of like elements' compounds, so a missing competing phase is likelier than usual.", "With spin–orbit coupling a gap in r²SCAN is usually too narrow, so it needn't be nearer the real one than the gap without."], "structure": {"cell": {"a": 5.366, "c": 27.639}, "sites": [["Fr", "3a", 0, 0, 0], ["Bi", "3b", 0, 0, 0.5], ["Se", "6c", 0, 0, 0.2379], ["O", "6c", 0, 0, 0.2965], ["O", "18f", 0.0058, 0.2934, 0.2173]], "relaxed_in": "r²SCAN", "starting_structure": "a guess, made by putting other elements into another crystal's structure, with its cell estimated from like compounds, by learned potentials and a fit to DFT's volumes"}, "values": {"r²SCAN_gap_without_the_coupling_eV": 3.83, "r²SCAN_gap_with_the_coupling_eV": 3.4, "valence_top_at": "near k = (0.03, 0.25, 0.41)", "conduction_bottom_at": "zone-boundary point k = (0, 0, 1.5)", "valence_spin_splitting_meV": 0, "valence_spin_splitting_coefficient_α_eV_Å": 0, "conduction_spin_splitting_meV": 0, "conduction_spin_splitting_coefficient_α_eV_Å": 0}, "ground_state": {"method": "r²SCAN", "program": "dft", "energy_above_hull_meV_per_atom": 0, "magnetic_order": "none"}, "notes_on_the_results": {"notes": ["Without the coupling, neither edge is a threefold level that lies clear of the other bands, so no split-off energy is given.", "The remaining notes are on the crystal's structure and ground state.", "Without spin–orbit coupling, a wide gap in r²SCAN of an oxide of Bi is typically within about 10% of the measured edge of absorption."]}, "run_times": {"this_property": ["r²SCAN+SOC single point with band energies (12 atoms, 49 k-points, with a search for the band edges over many further k-points): 2.0 min on 16 vCPUs (AMD EPYC)."]}}